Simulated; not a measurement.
{"formula": "Ag2F", "space_group": "P-3m1", "property": "dilute substitutional solute", "of": {"solute": "Mg", "on_the_site_of": "Ag"}, "method": {"name": "r²SCAN supercell, relaxed in a fixed cell and corrected for its strain", "program": "dft", "known_error": "In pure non-magnetic metals, plain r²SCAN missed 22 measured heats of solution by 0.13 eV on average and up to 0.5, 32 changes of volume by 0.6 Å³ and up to 3.8, with transition metals' the worst, and 18 bindings with a vacancy by 0.07 eV and up to 0.2, and all three heats at saturation were 0.3 to 0.7 eV too high; no compound was checked."}, "notes": ["One atom of Mg took the place of one of Ag in a supercell of 48 atoms that repeats every 9.8 Å, and the atoms were relaxed in the fixed cell."], "structure": {"cell": {"a": 2.995, "c": 5.723}, "sites": [["Ag", "2d", "1/3", "2/3", 0.3068], ["F", "1a", 0, 0, 0]], "relaxed_in": "r²SCAN", "starting_structure": "a measured one from the Crystallography Open Database"}, "values": {"replaces": "Ag", "heat_of_solution_from_its_element_eV": -3.27, "chemical_potential_of_the_replaced_atom_for_that_heat_from_its_element_eV": -0.2, "heat_of_solution_at_saturation_eV": 3.35, "change_of_volume_Å3_per_solute_atom": 4.2}, "ground_state": {"method": "r²SCAN", "program": "dft", "energy_above_hull_meV_per_atom": 0, "magnetic_order": "none"}, "notes_on_the_results": {"notes": ["Its heat of solution on Ag is −3.27 eV, counted from hcp Mg (space group P6_3/mmc), so dissolving it gives off heat. That is for the growth of the host that favours the solute most, with a chemical potential, counted from the element at 0 K, of −0.20 eV for Ag, in equilibrium with solid Ag₅F₄ from our own calculations. At saturation the heat on Ag is 3.35 eV, with chemical potentials, counted from the elements at 0 K, of −6.42 eV for Mg and 0.00 eV for Ag, in equilibrium with elemental Ag and solid MgF₂ from the Materials Project. The higher the heat at saturation, the less dissolves there. The other elements' sites weren't calculated, and may be cheaper.", "Relaxing moves the nearest atoms: 3 F by 0.26 Å inwards; 3 Ag by 0.11 Å inwards. The Mg ends 0.50 Å off the site, and as nearest neighbours has 3 F at 1.90 Å and 3 Ag at 3.10 Å. By the cell's stress and the host's bulk modulus, each atom of Mg would swell the crystal by 4.2 Å³, or 28% of a mean atom's volume. This state has no moments, and no run started with one on the solute.", "No site between the atoms was calculated. The cell was relaxed again after the Mg had been pushed 0.3 Å off its place, so that no symmetry could hold it. That gained no more than 0.02 eV. A lower form may still have been missed. Zero-point motion and the entropy of vibrations are left out."]}, "run_times": {"this_property": ["Choice of a supercell: 3 s on 16 vCPUs (AMD EPYC).", "r²SCAN single point, 3 runs (3 atoms, 3,456 k-points): 20 to 23 s each on 4 vCPUs (AMD EPYC), summing to 65 s.", "r²SCAN single point, 2 runs (48 atoms): 63 s (3×3×3 k-mesh, spin-polarised) and 2.3 min (6×6×6 k-mesh) on 16 vCPUs (AMD EPYC).", "r²SCAN relaxation in a fixed cell, 3 runs (48 atoms, 3×3×3 k-mesh): from 52 s (7 steps) to 59 s (5 steps) on 16 vCPUs (AMD EPYC), summing to 2.8 min.", "Together these used 1.7 vCPU-hours.", "Its runs, timed or not, include those on the perfect crystal, but not any shared ones behind its elements' energies and its competing phases."]}}